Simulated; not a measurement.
{"formula": "Sc2Hf2Sn2N", "space_group": "I4/mmm", "property": "orbital make-up of the electronic states", "method": {"name": "r²SCAN, with Löwdin's projections of the states", "program": "our DFT code", "known_error": "In our tests on 61 crystals, our DFT code and VASP agreed within 0.05 eV on a centre and 1 point on a share nine times in ten, but another choice of orbitals often changes a share by 10 to 60% of itself, and typically moves a centre by 0.1 eV, or by 0.3 for an early metal's d and 0.7 for a metal's p."}, "notes": ["Our DFT code projects the states on free atoms' orbitals, made orthogonal by Löwdin's method, and our own script averages over energy, so counts and shares are approximate.", "A shell's centre is the mean energy of the middle 80% of its filled states, over all its element's atoms, and its marks are the means around their 10% and 90% points. Its count includes its share of the bonds, so a formally empty shell has one too.", "What a shell has below the lowest energy that is counted, as in the 2s bands of N, O and F, is left out, so its count can be short.", "Energies are from the Fermi level, and states are counted down to −12 eV, or −17 for Sn 5s. A shell may have gaps between its marks, so its centre is a mean and needn't be a level. Weight in a distant band can pull a mark far out, and the centre too.", "Densities of states are of both spins, and are converged to about 5%, except beside narrow peaks and in dips. Those at the Fermi level are averaged over about 0.1 eV, so beside a steep edge they take in its tail.", "The rest of the states lies in shells that aren't named, such as most elements' outer s, or in no orbital, as between the atoms. Most metals' empty p shells aren't projected on, so their neighbours' counts and shares take in part of that weight.", "The d shell of Sc is wide enough to take in part of the neighbours' states, so its weight in the filled states and at the Fermi level can be too high.", "These states are calculated without spin–orbit coupling, which would split Hf 5d and Sn 5p."], "structure": {"cell": {"a": 4.353, "c": 15.077}, "sites": [["Sc", "4e", 0, 0, 0.1557], ["Hf", "4c", 0, 0.5, 0], ["Sn", "4e", 0, 0, 0.3549], ["N", "2a", 0, 0, 0]], "relaxed_in": "r²SCAN", "starting_structure": "a calculated one from the Alexandria database"}, "values": {"filled_shells": {"Sc 3d": {"electrons_per_atom": 1.8, "centre_eV": -1.9, "lower_mark_eV": -5.7, "upper_mark_eV": -0.1}, "Hf 5d": {"electrons_per_atom": 2.9, "centre_eV": -2.83, "lower_mark_eV": -6.8, "upper_mark_eV": -0.3}, "Sn 5s": {"electrons_per_atom": 1.4, "centre_eV": -7.95, "lower_mark_eV": -8.8, "upper_mark_eV": -4.8}, "Sn 5p": {"electrons_per_atom": 3.2, "centre_eV": -2.62, "lower_mark_eV": -4.3, "upper_mark_eV": -1.5}, "N 2p": {"electrons_per_atom": 4.1, "centre_eV": -5.33, "lower_mark_eV": -6.7, "upper_mark_eV": -3.7}}, "states_at_the_fermi_level_per_eV_per_atom": 0.66, "mean_states_per_eV_per_atom_in_ranges_from_the_fermi_level": {"−1.5 to 0 eV": 0.35, "−0.3 to 0 eV": 0.76, "0 to 0.3 eV": 0.54, "0 to 1.5 eV": 0.78}, "shares_at_the_fermi_level_percent": {"Sc 3d": 51, "Hf 5d": 34, "Sn 5p": 8, "N 2p": 2, "the rest": 5}, "states_at_the_fermi_level_per_eV_per_atom_of_its_element": {"Sc 3d": 1.17, "Hf 5d": 0.79, "Sn 5s": 0.003, "Sn 5p": 0.18, "N 2p": 0.069}}, "ground_state": {"method": "r²SCAN", "program": "our DFT code", "energy_above_hull_meV_per_atom": 66, "magnetic_order": "none"}, "notes_on_the_results": {"notes": ["Within 1.5 eV of the Fermi level the density of states, per eV and atom and averaged over about 0.1 eV, is highest (1.26) at +1.15 eV. Within 1.5 eV of the Fermi level it is lowest (0.079) at −1.00 eV."]}, "run_times": {"this_property": ["Our DFT code, r²SCAN single point with density of states (7 atoms, 9×9×9 k-mesh, 16×16×16 k-mesh for the density of states): 17 s on 16 vCPUs (AMD EPYC)."]}}